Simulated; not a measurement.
{"step": "Ga–H + H in a bond of the channel → bare Ga + H₂, in a cell of charge +1", "site": "a dangling bond on Ga, backed by three As", "place": "1.0 Å into the GaAs from interface 1, the upper (110) face of GaAs under HfO₂", "stack": "HfO₂ on GaAs(110)", "series": ["H that takes the H off one passivated site (at H103, a dangling bond on Ga, backed by three As) in a stack of HfO₂ on GaAs(110), by that H", "the step X–H + H in a bond of the channel → bare X + H₂, in a cell of charge +1 (X is the site's own atom), at the dangling bonds in a stack of HfO₂ on GaAs(110)"], "model": "The clean cell has 217 atoms and is 11.3 × 12.0 Å in the plane. It repeats 16 Å of GaAs and 11 Å of amorphous HfO₂, with no vacuum. The cell is a periodic stack of 16 Å of GaAs(110), at its own r²SCAN lattice in the plane, and 11 Å of amorphous HfO₂, of about 9.7 g/cm³. The channel's two faces have 10 As–Hf, 10 Ga–O, 2 Ga–H and 2 As–H bonds. The film has just enough oxygen to close every shell. The learned potentials NEP89 and PET-MAD melted the film and cooled it over about 160 ps, with restraints that kept the faces' chosen bonds, the layers and a small dipole, and kept it from crystallising. It was chosen from several such quenches for a clean gap and a weak field in the channel, in r²SCAN. r²SCAN made and undid 12 defects in it, to let it settle, and relaxed its atoms and its period. A real interface has many local structures, and this is only one model. Its faces' As was allowed to bond to the film's metal but not to O, which sets a large dipole. One As atom there is threefold. In HSE06 the film's bands, and probably its defects' levels with them, lie 1.1 eV lower against the channel than on a cation-terminated (001) face, and the barrier for electrons is 1.0 eV in place of 2.1.", "method": "Plane-wave PAW DFT in our DFT code, with waves that fade out about a cutoff of 510 eV and end at 561, the one k-point (¼, ¼, ¼) and 0.01 eV of Gaussian smearing. A model of springs sketched routes for this step, with its possible partners and the sides from which they meet. A learned potential followed those, and proposed 4 routes. The meta-GGA r²SCAN took a single point at each one's top, and relaxed the ends of each, with all atoms free in a fixed lattice. It ran a climbing-image nudged elastic band of five inner images on 1 of them. The screened hybrid HSE06 then relaxed that route's ends and band again. The values in the double range-separated hybrid HISS are single points on HSE06's structures. A charge's periodic images are removed by this study's own solution of Komsa and Pasquarello's model for layered dielectrics. A band edge is the bulk's in the same functional, lined up by the potential in its layer. Every functional's start, top and end were solved with a search for lower electronic states. This is one step at one site of one model, and another mechanism can be lower. The energies have no vibrations, tunnelling or temperature.", "known_errors": "Against 10 measured activation energies of H₂'s reaction with dangling bonds and of the H's loss, with zero-point terms, HSE06 was 0.35 eV off on average (16% of their size). That missed our marks, but beat predicting no change between like cases. The others' mean misses were: HISS 0.36 eV (17%), r²SCAN 0.39 eV (18%). At the Si and Ge of a channel, its barriers counted from H₂ in the gas were on average 0.33 eV too low (21%), and its energies to free an H atom 0.48 eV too high (18%). Some of the measured barriers count from H₂ dissolved in the oxide, which could move that first error by 0.1 eV (6%) either way. Those are all in Si, SiGe, SiC or SiO₂, and no other material's, passivant's or step's energy was checked. This stack's HSE06 barrier for holes from GaAs into amorphous HfO₂, as a mean over its interfaces, is 0.92 eV (38%) over the median of 3 laboratories' measurements, which span 0.8 eV. This stack's HSE06 barrier for electrons from the valence edge of GaAs into amorphous HfO₂, as a mean over its interfaces, is 1.04 eV (32%) under one laboratory's measurement. In 162 cases drawn at random, a wider search from another seed found a top over 0.1 eV lower in r²SCAN for 11, by up to 1.05 eV (65% of its barrier). In 124 cases, VASP's r²SCAN barrier on the same structures differed by 0.01 eV on average (0.9%). A site alone was relaxed once from the clean stack's structure, with no search for lower forms. ", "notes": ["In HSE06 and r²SCAN H219 starts on As95 alone, and not midway in a bond."], "conventions": "The reaction energy is the end's less the start's. Each is this route's own local minimum, with the reactants or the products side by side, and their lowest form can lie well under it. Atoms keep their numbers in the clean stack, but for added ones and the site's own H, which follow those, and z runs across the layers. Each near atom is given in one periodic image, so a bond may cross the cell's edge. An IAO charge is an atom's charge in our DFT code's intrinsic atomic orbitals. This thin cell's gap is wider than the bulk's, so it can hold a carrier on atoms that it would leave in a thick layer.", "bonds_in_HSE06": {"broken": ["As95–H219", "Ga96–H218"], "formed": ["As95–Hf208", "H218–H219"]}, "barrier_eV": {"HSE06": 0.56, "HISS": 0.74, "r²SCAN": 0.49}, "reverse_barrier_eV": {"HSE06": 0.78, "HISS": 0.91, "r²SCAN": 0.7}, "reaction_energy_eV": {"HSE06": -0.22, "HISS": -0.17, "r²SCAN": -0.2}, "eV over the neutral dangling bond alone, H₂ in the gas and a hole at the valence edge of GaAs": {"start": {"HSE06": -0.67, "HISS": -0.96, "r²SCAN": -0.45}, "top": {"HSE06": -0.11, "HISS": -0.22, "r²SCAN": 0.04}, "end": {"HSE06": -0.89, "HISS": -1.13, "r²SCAN": -0.66}}, "agreement_of_the_functionals": {"spread_of_the_barrier": "0.25 eV, or 45% of HSE06's barrier", "all_give_the_reaction_energy_one_sign": true}, "paths": {"HSE06": {"distance_along_it_angstrom": [0.0, 0.75, 1.41, 2.29, 3.06, 3.45, 4.22], "uncorrected_energy_eV": [0.0, 0.16, 0.55, -0.06, -0.18, -0.19, -0.23], "lengths_angstrom": {"Ga84–H219": [3.09, 2.97, 2.93, 3.07, 3.38, 3.6, 4.0], "As95–Hf208": [3.32, 3.23, 3.09, 2.96, 2.94, 2.94, 2.93], "As95–H219": [1.51, 1.53, 1.74, 2.44, 2.97, 3.18, 3.41], "Ga96–H218": [1.57, 1.58, 1.73, 2.22, 2.26, 2.18, 2.23], "H218–H219": [2.73, 1.98, 1.16, 0.76, 0.75, 0.76, 0.76]}}, "r²SCAN": {"distance_along_it_angstrom": [0.0, 0.68, 1.38, 2.0, 2.64, 3.27, 3.94], "uncorrected_energy_eV": [0.0, 0.13, 0.49, 0.07, -0.11, -0.17, -0.21], "lengths_angstrom": {"Ga84–H219": [3.08, 2.98, 2.93, 3.03, 3.2, 3.58, 4.03], "As95–Hf208": [3.3, 3.23, 3.08, 2.99, 2.95, 2.94, 2.93], "As95–H219": [1.51, 1.53, 1.73, 2.26, 2.67, 3.05, 3.42], "Ga96–H218": [1.56, 1.57, 1.72, 2.1, 2.25, 2.24, 2.23], "H218–H219": [2.72, 2.04, 1.19, 0.78, 0.76, 0.75, 0.76]}}}, "hydrogen's_vibrations_in_r²SCAN": {"moving_atoms_with_all_others_held": ["H218", "H219"], "harmonic_modes_per_cm": {"start": [504, 524, 560, 592, 1891, 2171], "top": ["1033i", 572, 774, 908, 992, 1433], "end": [190, 296, 352, 440, 647, 4157]}, "zero_point_energy_to_add_eV": {"barrier": {"H": -0.097, "D": -0.068}, "reverse_barrier": {"H": -0.087, "D": -0.062}, "reaction_energy": {"H": -0.01, "D": -0.007}}}, "rates": {"about": "Estimates as (kT/h) exp(−barrier/kT), with any zero-point term above, and with no entropy or tunnelling. They are for atoms that already lie as at that end, so the supply of a reactant isn't in them. A barrier under 0.15 eV has none, nor has a path with no top between its ends, or an end that is held or that lies over a dip. The isotope ratio is from the harmonic partition functions of the modes above. An error of 0.1 eV is a factor of 18 at 125 °C, and of 6 at 400 °C.", "forward at 125 °C": {"log10_per_second": {"HSE06": 7.1, "HISS": 4.8, "r²SCAN": 7.9}, "spread_in_decades": 3.1, "rate_over_that_with_D_for_every_moving_H": 2.8}, "forward at 400 °C": {"log10_per_second": {"HSE06": 9.7, "HISS": 8.3, "r²SCAN": 10.2}, "spread_in_decades": 1.9, "rate_over_that_with_D_for_every_moving_H": 2.0}, "reverse at 125 °C": {"log10_per_second": {"HSE06": 4.1, "HISS": 2.5, "r²SCAN": 5.2}, "spread_in_decades": 2.7, "rate_over_that_with_D_for_every_moving_H": 3.8}, "reverse at 400 °C": {"log10_per_second": {"HSE06": 8.0, "HISS": 7.0, "r²SCAN": 8.6}, "spread_in_decades": 1.6, "rate_over_that_with_D_for_every_moving_H": 2.6}}, "electrons_in_HSE06": {"gap of GaAs, eV": 1.25, "start": {"iao_charges": {"H218": -0.14, "H219": 0.02, "Ga96": 0.06, "Ga84": 0.11, "As95": -0.07}}, "top": {"iao_charges": {"H218": -0.12, "H219": 0.09, "Ga96": 0.12, "Ga84": 0.11, "As95": -0.21}, "localised orbitals over the valence edge of GaAs": [{"eV": 1.39, "spin": "both", "filling": 0.0, "largest_shares": {"Ga88": 0.12, "As95": 0.08, "H219": 0.08, "As73": 0.07}}]}, "end": {"iao_charges": {"H218": 0.01, "H219": 0.06, "Ga96": 0.23, "Ga84": 0.12, "As95": -0.34}}}, "ends_in_HSE06": {"start": [{"atom": "H218", "bonds_angstrom": {"Ga96": 1.567}}, {"atom": "H219", "bonds_angstrom": {"As95": 1.512}}, {"atom": "Ga96", "bonds_angstrom": {"H218": 1.567, "As86": 2.477, "As80": 2.477, "As89": 2.48}, "bond_angles_degrees": [107.0, 107.3, 107.7, 109.7, 112.0, 112.8]}, {"atom": "Ga84", "bonds_angstrom": {"As70": 2.402, "As79": 2.426, "As80": 2.428, "As95": 2.533}, "bond_angles_degrees": [106.5, 106.7, 106.7, 108.9, 110.9, 116.8]}, {"atom": "As95", "bonds_angstrom": {"H219": 1.512, "Ga88": 2.481, "Ga90": 2.498, "Ga84": 2.533}, "bond_angles_degrees": [96.4, 106.3, 106.8, 110.9, 114.2, 119.6]}], "end": [{"atom": "H218", "bonds_angstrom": {"H219": 0.758}}, {"atom": "H219", "bonds_angstrom": {"H218": 0.758}}, {"atom": "Ga96", "bonds_angstrom": {"As80": 2.417, "As86": 2.419, "As89": 2.438}, "bond_angles_degrees": [115.3, 117.3, 122.5]}, {"atom": "Ga84", "bonds_angstrom": {"As79": 2.439, "As70": 2.44, "As80": 2.461, "As95": 2.487}, "bond_angles_degrees": [102.2, 107.9, 108.4, 110.5, 110.9, 116.4]}, {"atom": "As95", "bonds_angstrom": {"Ga88": 2.435, "Ga90": 2.443, "Ga84": 2.487, "Hf208": 2.93}, "bond_angles_degrees": [72.3, 99.8, 105.0, 105.2, 112.3, 149.6]}]}, "near_atoms_in_HSE06_angstrom": {"start": {"H219": [0.65, 0.61, 0.21], "H218": [-1.49, -1.04, 0.57], "As95": [1.79, 0.72, -0.78], "O112": [0.55, -1.62, 2.08], "Ga96": [-2.48, -1.26, -0.62], "O102": [-1.61, 2.16, 0.47], "Ga84": [0.36, 0.62, -2.87], "O122": [0.87, 1.16, 2.6], "Hf208": [2.14, -0.49, 2.29], "Hf172": [-0.91, 2.11, 2.28], "As80": [-1.14, -1.28, -2.71], "Ga90": [3.04, -1.44, -0.68], "Ga94": [-2.44, 2.57, -1.18], "O137": [-2.77, 1.01, 2.64], "Ga88": [3.01, 2.86, -0.49], "O99": [3.59, -1.47, 1.19], "As89": [-3.97, 0.72, -0.71], "As79": [-0.89, 2.7, -2.95], "Hf179": [0.19, -3.89, 1.62], "O151": [-1.6, -3.2, 2.31], "Hf202": [-0.71, -1.94, 3.82], "O98": [3.27, 3.24, 1.38], "As86": [-3.84, -3.32, -0.38], "As70": [1.87, 0.65, -4.73], "As73": [4.55, 2.72, -2.48], "Ga75": [-5.17, -3.36, -2.47]}, "top, those over 0.1 Å from the start": {"H219": [0.0, 0.0, 0.0], "H218": [-0.99, -0.59, 0.14], "As95": [1.54, 0.6, -0.57], "Ga96": [-2.35, -1.17, -0.76], "As80": [-1.08, -1.3, -2.83], "Ga88": [2.87, 2.75, -0.44], "As86": [-3.69, -3.25, -0.33]}, "end, those over 0.1 Å from the start": {"H219": [-1.12, -0.91, 0.69], "H218": [-1.63, -0.36, 0.58], "As95": [1.67, 0.69, -0.45], "Ga96": [-2.77, -1.34, -1.06], "Ga84": [0.47, 0.65, -2.62], "As80": [-1.05, -1.29, -2.74], "Ga90": [3.05, -1.31, -0.7], "Ga88": [2.99, 2.73, -0.48], "As70": [1.86, 0.64, -4.63]}}, "run_times": ["r²SCAN relaxation in our DFT code (217 atoms): 143 s on 16 vCPUs (AMD EPYC).", "r²SCAN single point with a search for lower states in our DFT code, 5 runs (216 to 218 atoms): 232 to 573 s each on 32 vCPUs (AMD EPYC, Intel Xeon).", "sketches of the reaction's routes from a model of springs: 5 s on 2 vCPUs (AMD EPYC).", "searches for saddles and their ends with a learned potential, and not DFT (218 atoms): 17 s on one shared H100.", "r²SCAN single point in our DFT code, 4 runs (218 atoms): 96 to 156 s each on 16 vCPUs (AMD EPYC, Intel Xeon).", "r²SCAN relaxation of a reaction's end in our DFT code, 8 runs (218 atoms): 178 to 567 s each on 16 vCPUs (AMD EPYC, Intel Xeon, Intel Xeon 6975P-C).", "r²SCAN elastic band in our DFT code (218 atoms): 1,059 s on 32 vCPUs (Intel Xeon).", "r²SCAN relaxation of a reaction's end in our DFT code (216 atoms): 136 s on 32 vCPUs (AMD EPYC).", "HSE06 relaxation in our DFT code (217 atoms): 416 s on 32 vCPUs (AMD EPYC).", "HSE06 single point with a search for lower states in our DFT code, 5 runs (216 to 218 atoms): 62 to 78 s each on one H100.", "HSE06 relaxation of a reaction's end in our DFT code, 2 runs (218 atoms): 630 to 799 s each on 32 vCPUs (Intel Xeon).", "HSE06 elastic band in our DFT code (218 atoms): 154 s on one H100.", "HSE06 relaxation of a reaction's end in our DFT code (216 atoms): 33 s on one H100.", "HISS single point with a search for lower states in our DFT code, 4 runs (216 to 218 atoms): 79 to 93 s each on one H100.", "HISS single point with a search for lower states in our DFT code (217 atoms): 97 s on one H200.", "r²SCAN displacements of hydrogen in our DFT code, 3 runs (218 atoms): 659 to 1,382 s each on 16 vCPUs (AMD EPYC, Intel Xeon)."]}